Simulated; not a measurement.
{"material": "amorphous Zr₃₁Hf₂₈Ta₂₃Ti₁₈ oxide", "nominal_atomic_percent": {"Hf": 8.99, "O": 67.9, "Ta": 7.38, "Ti": 5.78, "Zr": 9.95}, "how_its_cells_were_made": "The learned potential PET-MAD-S 1.6 cooled 6 melts of about 100 atoms (starting temperature 4200 to 4500 K) at 92 to 290 K/ps, with its pressure corrected to DFT's, to 45% of their starting temperature, and then to 300 K in a few ps. VASP, in r²SCAN+rVV10 without spin, then relaxed each glass's atoms and volume at 0 K. Springs kept the hot anions from pairing. So fast a quench leaves more disorder than a real glass has, and the composition may really crystallise or unmix.", "cell": "Number 2 of 6. One cell's values scatter about the glass's.", "atoms_in_the_cell": {"Hf": 9, "O": 70, "Ta": 8, "Ti": 6, "Zr": 10}, "structure": {"method": "A learned potential's quench, last relaxed in r²SCAN+rVV10 by our DFT code.", "cubic_cell_side_angstrom": 10.9, "positions_angstrom": {"Hf": [[1.92, 2.85, 10.54], [3.36, 2.68, 5.17], [5.82, 8.12, 10.2], [0.65, 7.38, 2.91], [2.96, 10.55, 7.47], [6.68, 5.31, 1.49], [4.8, 3.66, 8.06], [8.32, 8.44, 1.51], [9.09, 4.78, 3.7]], "O": [[6.77, 3.74, 8.54], [7.05, 7.08, 0.64], [10.34, 8.37, 1.76], [2.67, 7.9, 3.12], [10.43, 3.07, 3.35], [3.05, 3.58, 6.97], [8.82, 10.48, 1.57], [8.91, 2.63, 9.28], [2.93, 1.37, 0.8], [1.69, 10.61, 3.84], [5.17, 6.63, 4.56], [0.34, 3.8, 0.76], [6.48, 9.48, 0.79], [9.38, 4.47, 5.68], [8.42, 2.31, 1.0], [7.1, 0.59, 3.42], [0.12, 5.57, 3.58], [6.34, 1.3, 9.95], [5.28, 2.82, 6.32], [8.91, 5.36, 1.73], [9.65, 10.75, 9.2], [8.2, 2.35, 6.59], [2.52, 10.88, 9.38], [4.86, 10.73, 8.27], [3.93, 2.53, 9.55], [7.31, 5.48, 6.57], [1.55, 9.6, 6.36], [4.79, 6.38, 10.47], [2.46, 8.17, 8.48], [2.46, 2.19, 3.19], [10.01, 7.56, 8.2], [5.01, 2.33, 3.9], [10.39, 3.27, 7.34], [2.26, 7.38, 0.04], [0.26, 8.54, 4.48], [1.65, 9.98, 1.04], [4.23, 9.33, 10.58], [7.75, 4.67, 10.7], [5.86, 3.46, 0.95], [0.11, 0.86, 6.7], [4.13, 9.12, 6.39], [9.81, 0.5, 4.48], [2.33, 4.9, 9.98], [3.08, 4.57, 4.07], [7.08, 8.67, 3.13], [0.44, 1.29, 10.43], [3.01, 3.85, 1.24], [0.55, 8.99, 9.85], [5.09, 7.92, 8.24], [6.81, 8.24, 5.99], [2.86, 7.13, 5.48], [8.73, 6.77, 4.32], [7.0, 5.15, 3.5], [8.96, 8.76, 10.5], [4.5, 9.89, 3.59], [9.52, 5.07, 8.86], [1.36, 2.82, 8.63], [3.15, 0.9, 6.0], [0.05, 0.86, 1.97], [4.65, 5.84, 2.06], [5.17, 0.7, 1.42], [8.21, 2.75, 4.06], [10.66, 6.32, 10.83], [1.61, 5.86, 7.55], [1.98, 5.9, 2.06], [7.17, 9.1, 8.68], [1.18, 3.29, 5.41], [6.52, 0.06, 6.12], [9.37, 9.56, 6.72], [4.4, 5.56, 7.66]], "Ta": [[10.69, 10.06, 5.6], [3.22, 5.79, 0.48], [7.38, 2.78, 10.41], [3.5, 7.12, 7.28], [8.52, 4.17, 7.53], [7.05, 6.6, 5.08], [6.03, 10.17, 2.58], [6.01, 9.49, 7.15]], "Ti": [[1.75, 0.55, 2.28], [9.74, 4.85, 0.07], [2.32, 9.18, 10.41], [1.3, 4.05, 7.16], [3.68, 6.25, 3.65], [9.1, 9.04, 8.69]], "Zr": [[2.86, 9.17, 4.65], [4.4, 2.47, 2.01], [10.1, 2.42, 5.43], [9.01, 1.33, 2.65], [10.48, 10.33, 0.27], [4.49, 0.58, 10.24], [6.71, 1.84, 5.21], [0.68, 6.93, 9.15], [1.34, 4.05, 2.81], [10.53, 1.58, 8.61]]}}, "density": {"method": "The volume that VASP's r²SCAN+rVV10 gave after the learned potential's quench.", "known_error": "It was 4% from the measured density (root mean square) in 45 oxide glasses and dense films.", "g_per_cm3": 6.89}, "thermal_conductivity": {"method": "Calculated by the harmonic theory of Allen and Feldman, in r²SCAN+rVV10 without spin, by our plane-wave PAW DFT code. That relaxed the cell's atoms again at its volume, to 0.003 eV/Å, and found its force constants by perturbation theory, at 500 eV and Γ. They were interpolated to 4×4×4 wavevectors, with the long-ranged forces of the Born charges. A mode's diffusivity sums its couplings to the others by the heat flux, and we gave that sum's delta function a Gaussian's standard deviation of 1.1 meV, which is four spacings of the lower half of the modes. The modes have Bose–Einstein statistics, and the structure is frozen at every temperature. Anharmonicity, the long free paths of sound waves, any electrons' heat and a film's interfaces are left out.", "known_error": "It usually reads low, and it failed its check on films. For about 55 bulk oxide glasses at room temperature, it gave a median 0.8 of the measured value, and 0.65 to 1.1 for eight in ten. About a quarter of those were measured as diffusivities, which we multiplied by our own heat capacities. For 19 oxide and nitride films the median was 0.8 too, but that range was 0.5 to 1.6, and it predicted the changes between one laboratory's films no better than assuming none. In–Zn and In–Ga–Zn oxides read 0.45 to 0.75, and no oxide of Hf or Zr could be checked. Other temperatures are nearly unchecked, and the cold values can be much lower still, as Si₃N₄'s was at 100 K.", "at_300_k_w_per_m_k": 0.887, "along_x_y_and_z_at_300_k_w_per_m_k": [0.875, 0.88, 0.906], "by_temperature_w_per_m_k": {"100 K": 0.423, "150 K": 0.597, "200 K": 0.726, "250 K": 0.819, "300 K": 0.887, "400 K": 0.974, "500 K": 1.02, "600 K": 1.05}}, "dielectric_response": {"method": "Perturbation theory in r²SCAN+rVV10 by our DFT code, on a shifted 2×2×2 mesh, with the ions' part from the harmonic modes at Γ. One soft mode can dominate that part in a cell.", "known_error": "These weren't themselves checked against measurements. In 356 oxide cells both constants were a median 2% above those of a method in VASP, whose static constant erred by about 25% against measured oxides. That one was 1.6 to 1.8 times too high for five of nine films with much La or Zr, and only 0.4 to 0.6 of the four highest measured constants, those of Nb₂O₅, SrTa₂O₆, LaLuO₃ and a bismuth borate.", "electronic_dielectric_constant": 4.67, "static_dielectric_constant": 21.2, "mean_born_charges_e": {"Hf": 5.19, "O": -2.54, "Ta": 6.09, "Ti": 5.06, "Zr": 5.23}}, "notes_on_the_results": {"remarks": ["1 of the 6 melts showed Bragg peaks at first, and ended amorphous only when cooled again, faster."]}, "run_times": ["r²SCAN+rVV10 relaxation, perturbation theory with a field and Allen–Feldman sums in our DFT code (103 atoms): 679 s on 16 vCPUs (AMD EPYC)."]}